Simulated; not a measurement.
{"formula": "NiPt", "space_group": "R-3m", "property": "optical response and colour of a metal", "method": {"name": "r²SCAN", "program": "dft", "known_error": "In our tests on 21 metals, its reflectance near 633 nm missed the measured one by 4 percentage points in the median, but by 19 to 28 in copper, TiN and AuAl₂, and in an earlier test by 38 in VN."}, "notes": ["The spectrum is that of independent particles, without local fields or spin–orbit coupling. The free electrons' damping isn't calculated, but taken as 0.1 eV. The transitions between bands are smeared by 0.1 eV, and their lifetimes, which would smooth peaks and dips, are left out.", "A reflectance is a flat surface's at normal incidence, and the colour is that of its mirror reflection in daylight. They and ε are means over polarisations. The film is free-standing and has that mean ε, and the sunlight is AM1.5G. The sphere is far smaller than the wavelength, and a value for a range is a mean over photon energy.", "These are the figures of the magnetic order that is given, and can change much with that order. The plasma energy and colour can be far off if the moments are false.", "The lowest plasmon is taken as the first energy at which ε₁ rises through zero with an ε₂ under 2, or under 5 if that zero is sharp.", "The remaining notes are on the crystal's structure and ground state.", "r²SCAN can give a metal moments that are too large, or that the real one lacks, and can choose the wrong order."], "caution": "The crystal's structure or ground state is in some doubt; see the notes after the results.", "values": {"unscreened_plasma_energy_of_free_electrons_eV": 7.06, "least_unscreened_plasma_energy_over_polarisations_eV": 4.93, "polarisation_of_plasmon_and_onset": "across c", "lowest_plasmon_eV": null, "interband_onset_eV": null, "reflectance_percent": {"450 nm": 67, "550 nm": 71, "633 nm": 72, "650 nm": 73}, "permittivity_at_633_nm": {"ε1": -18, "ε2": 25}, "interband_ε2": {"0.5 eV": 47, "0.75 eV": 52, "1 eV": 51, "1.25 eV": 35, "1.5 eV": 34, "2 eV": 23, "3 eV": 10, "5 eV": 5.0}, "plasmonic_quality_−ε1/ε2_at_633_nm": 0.72, "colour_CIELAB": {"L*": 87, "a*": 0, "b*": 3, "C*": 3}, "sunlight_absorbed_by_an_opaque_piece_percent": 27, "daylight_through_a_10_nm_film_percent": 19, "width_of_hyperbolic_range_eV": 0.0, "absorption_of_a_small_sphere_in_water_um2_per_um3": {"400 to 700 nm": 14, "700 to 1350 nm": 3.0}, "mean_interband_ε2_from_800_to_2500_nm": 45}, "structure": {"cell": {"a": 2.702, "c": 12.707}, "sites": [["Ni", "3a", 0, 0, 0], ["Pt", "3b", 0, 0, 0.5]], "relaxed_in": "r²SCAN", "starting_structure": "a calculated one from the Materials Project"}, "ground_state": {"method": "r²SCAN", "program": "dft", "energy_above_hull_meV_per_atom": 20, "magnetic_order": "ferromagnetic"}, "notes_on_the_results": {"notes": ["The free electrons' plasma energy is 7.06 eV (7.9 across c and 4.9 along c). The plasmon is given for light polarised across c, where the crystal conducts best. That polarisation's ε₁ first rises through zero at 6.16 eV, but with an ε₂ of 3.9 that is too damped to count as a plasmon. With such a loss a zero counts only if its width is under a fifth of its energy, and this one's width is 4.24 eV. That polarisation has no plasmon up to 24 eV.", "Up to 8 eV, the mean ε₂ of the transitions between bands has a local peak of 52 at 0.7 eV. For light polarised across c, the ε₂ of the transitions between bands is already over 1 at 0.3 eV, the lowest energy that is looked at, so no onset is given.", "At 633 nm, depending on the polarisation, it reflects 72% across c and 74% along c, a contrast of 2 points.", "The absorption of a small sphere of it in water has no strong, clear peak between 0.5 and 5 eV, but rises to 102 μm² per μm³ by 5 eV. The sphere's plasmon needs ε₁ near −3.5 and a small ε₂.", "From 0.46 eV to 0.93 eV, ε₁ is negative for one polarisation and positive for another, and that is the widest of several such stretches. But to count as hyperbolic it has to be larger in size than ε₂ in both, and no such range is 0.05 eV wide. Within that stretch it comes nearest at 0.52 eV, where ε is −197 + 79i across c and 18 + 92i along c.", "The remaining notes are on the crystal's structure and ground state.", "The crystal lies 20 meV per atom above another structure of this formula, one from the Materials Project in space group P4/mmm."]}, "run_times": {"this_property": ["r²SCAN single point with independent-particle optics (2 atoms, 8,788 k-points, 20 empty bands, spin-polarised): 25 min on 4 vCPUs (AMD EPYC)."]}}